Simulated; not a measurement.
{"formula": "Ni6ZnAl8", "space_group": "R-3", "property": "electric field gradients and quadrupole couplings", "method": {"name": "r²SCAN", "program": "our DFT code", "known_error": "In our tests on 74 crystals, 83 quadrupole couplings of various elements lay typically 10% from the measured ones, and within 25% four times in five, though small ones can be far off."}, "notes": ["The gradients are for atoms at rest. Vzz is the tensor's principal value of largest size. A coupling is the size of eQVzz/h, for the isotope's tabulated quadrupole moment Q (Stone, IAEA, INDC(NDS)-0833, 2021). A site's number counts its element's sites in the structure's order.", "The gradient at Ni is less sure than the known error says. In our repeats of gradients over 0.3 × 10²¹ V/m² that passed our other checks, our DFT code's and VASP's sizes differed by over a quarter at 17 of 48 sites of Ni and 12 of 44 of Ir, against 4% of all others."], "caution": "Some of these results are doubtful; see the notes after them.", "values": {"sites": {"Ni": {"Vzz_1e21_V_per_m2": 0.92, "asymmetry": 0.19, "isotope": "61Ni", "quadrupole_coupling_size_MHz": 3.6, "highest_NQR_line_MHz": 1.81}, "Zn": {"Vzz_1e21_V_per_m2": 8.5, "asymmetry": 0.0, "isotope": "67Zn", "quadrupole_coupling_size_MHz": 25.1, "highest_NQR_line_MHz": 7.52}, "Al1": {"Vzz_1e21_V_per_m2": 4.45, "asymmetry": 0.0, "Vzz_axis": "along c", "isotope": "27Al", "quadrupole_coupling_size_MHz": 15.8, "highest_NQR_line_MHz": 4.74}, "Al2": {"Vzz_1e21_V_per_m2": -2.65, "asymmetry": 0.05, "Vzz_axis": "along c (towards a neighbouring Ni)", "isotope": "27Al", "quadrupole_coupling_size_MHz": 9.41, "highest_NQR_line_MHz": 2.82}}}, "structure": {"cell": {"a": 6.931, "c": 14.621}, "sites": [["Ni", "18f", 0.0003, 0.3353, 0.9507], ["Zn", "3a", 0, 0, 0], ["Al", "6c", 0, 0, 0.3331], ["Al", "18f", 0.001, 0.3319, 0.1168]], "relaxed_in": "r²SCAN", "starting_structure": "a calculated one from the Alexandria database"}, "ground_state": {"method": "r²SCAN", "program": "our DFT code", "energy_above_hull_meV_per_atom": 33, "magnetic_order": "none"}, "notes_on_the_results": {"notes": ["By Löwdin's projections, Al1's p orbital along the axis of Vzz holds 0.59 electrons, and the two across it 0.87 each on average; Al2's p orbital along the axis of Vzz holds 0.92 electrons, and the two across it 0.74 each on average. These counts move charge from anions to cations, so they compare only between sites with like neighbours, and to about 0.03 electron. In our tests such counts followed large changes of a gradient, but not always those of about 10%.", "At Ni and Zn, a coarser mesh of k-points may change the gradient by up to a quarter, or by 0.04 × 10²¹ V/m² where it is small."]}, "run_times": {"this_property": ["Our DFT code, r²SCAN single point with electric field gradients, 2 runs (15 atoms): 11 s (484 k-points) and 19 s (10×10×10 k-mesh) on 16 vCPUs (AMD EPYC).", "Our DFT code, r²SCAN single point (15 atoms, 484 k-points): 18 s on 16 vCPUs (AMD EPYC).", "Together these used 13 vCPU-minutes."]}}